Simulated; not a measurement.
{"formula": "Ta2Ru3Al", "space_group": "P4/mmm", "property": "magnetic ground state among collinear orders", "method": {"name": "r²SCAN", "program": "dft", "known_error": "On metals with no moment on V to Ni or in an f shell in our tests, it told rightly whether a magnet has a net moment or is an antiferromagnet in 4 of 7, gave moments to 7 of 18 that have no magnetic order, and made weak magnets' moments several times too large. Its competing phases and elements may have used any of our builds. Put on one zero, their energies agreed within 0.13 meV per atom in nine of ten, but about one magnetic run in fifty ended in another state."}, "notes": ["The moments are spins alone, and a site's is that within a sphere whose radius is about 0.4 of its atom's shortest bond.", "A label such as Ru1 counts that element's sites, in the structure's order.", "The values with spin–orbit coupling rest on a further run, with no atom moved and the spins started along c. All the others leave it out.", "The polarisation is averaged over about 0.1 eV.", "The magnetic orders were compared without spin–orbit coupling, which is strong on Ru, and can change which is lowest."], "caution": "Some of these results are doubtful; see the notes after them.", "structure": {"cell": {"a": 3.118, "c": 9.223}, "sites": [["Ta", "2g", 0, 0, 0.1735], ["Ru", "1c", 0.5, 0.5, 0], ["Ru", "2h", 0.5, 0.5, 0.3387], ["Al", "1b", 0, 0, 0.5]], "relaxed_in": "r²SCAN", "starting_structure": "a calculated one from the Alexandria database"}, "values": {"magnetic_order": "ferromagnetic", "kind_of_order_is_decided_in_this_method": false, "net_moment_μB_per_formula_unit": 0.35, "magnetisation_T": 0.045, "site_moments_μB": {"Ru1": 0.32}, "spin_polarisation_at_fermi_level_percent": 50, "with_spin_orbit": {"sizes_of_spin_moments_μB": {"Ru": {"from": 0.02, "to": 0.34}}, "net_spin_moment_μB_per_formula_unit": 0.37}, "without_it_on_the_same_k_points": {"sizes_of_spin_moments_μB": {"Ru": {"from": 0.02, "to": 0.34}}, "net_spin_moment_μB_per_formula_unit": 0.37}, "list_of_orders": [{"order": "parallel spins", "energy_meV_per_magnetic_atom": 0}, {"order": "spins opposed in none of the Ru1–Ru1 pairs at 3.12 Å and all at 9.22 Å", "energy_meV_per_magnetic_atom": 0.1}, {"order": "spins opposed in half of the Ru1–Ru1 pairs at 3.12 Å and none at 9.22 Å (0.2 μB on Ru)", "energy_meV_per_magnetic_atom": 6.0}, {"order": "no moments", "energy_meV_per_magnetic_atom": 8.6}]}, "ground_state": {"method": "r²SCAN", "program": "dft", "energy_above_hull_meV_per_atom": 91}, "notes_on_the_results": {"notes": ["By their coarse meshes of k-points, the list's energies can be several meV off.", "The magnetic order is undecided, since the lowest states are too close to rank with confidence. One of them has opposed spins and no net moment, and the values are for another. DFT often gives a metal weak moments that the real one lacks, so this one's may not be real.", "This is the lowest state found from eight collinear starts. The list's distances and energies, per magnetic atom, are from rougher runs with fewer k-points, on the structure relaxed from parallel spins. With the full k-points, and relaxed only where that promised a gain, the best other state lies 0.2 meV per magnetic atom higher. The list leaves out further states, from +10.9 up. The atoms that count as magnetic here are 1/3 of the Ru."]}}